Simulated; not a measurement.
{"formula": "Tb6Br7", "space_group": "C2/m", "property": "electric field gradients and quadrupole couplings", "method": {"name": "r²SCAN+rVV10", "program": "our DFT code", "known_error": "In our tests on 74 crystals, none a known magnet or with a U, 83 quadrupole couplings lay typically 10% from the measured ones, but small ones can be far off, and in four salts with nearly degenerate d orbitals Fe's Mössbauer splittings were mostly 1.6 to 3 times too large."}, "notes": ["The gradients are for atoms at rest. Vzz is the tensor's principal value of largest size. A coupling is the size of eQVzz/h, for the isotope's tabulated quadrupole moment Q (Stone, IAEA, INDC(NDS)-0833, 2021). A site's number counts its element's sites in the structure's order.", "The gradients are those of the magnetic state, whose order, uneven filling of the orbitals or slight distortion can give a site a gradient or an asymmetry that the structure's symmetry forbids. Where it makes a site's atoms differ, the largest is given. An NQR line leaves out the hyperfine field of that order, which would split it.", "In our tests on five metals of lanthanides with 4f in the core, each relaxed in both codes, our DFT code's and VASP's gradients at atoms other than the lanthanide and Pt differed by up to a quarter, and small ones and their asymmetries by more.", "Any hyperfine field from the 4f moments of Tb is left out.", "The remaining notes are on the crystal's structure and ground state.", "Tb is calculated as trivalent, with its 4f electrons held in the core, so their moment and levels are left out. Its PAW file is pslibrary's, regenerated with an added f projector that was set by agreement with VASP.", "Without a U, r²SCAN+rVV10 can turn an insulating oxide or halide with moments into a metal.", "r²SCAN+rVV10 can give a metal moments that are too large, or that the real one lacks, and can choose the wrong order."], "values": {"sites": {"Tb1": {"Vzz_1e21_V_per_m2": null}, "Tb2": {"Vzz_1e21_V_per_m2": null}, "Tb3": {"Vzz_1e21_V_per_m2": null}, "Br1": {"Vzz_1e21_V_per_m2": -15.9, "asymmetry": 0.42, "Vzz_axis": "at 88° to its shortest bond (to Tb)", "isotope": "79Br", "quadrupole_coupling_size_MHz": 118, "highest_NQR_line_MHz": 61.0}, "Br2": {"Vzz_1e21_V_per_m2": 3.99, "asymmetry": 0.51, "Vzz_axis": "at 44° to its shortest bond (to Tb)", "isotope": "79Br", "quadrupole_coupling_size_MHz": 29.8, "highest_NQR_line_MHz": 15.5}, "Br3": {"Vzz_1e21_V_per_m2": 7.05, "asymmetry": 0.21, "Vzz_axis": "along c", "isotope": "79Br", "quadrupole_coupling_size_MHz": 52.6, "highest_NQR_line_MHz": 26.5}, "Br4": {"Vzz_1e21_V_per_m2": 3.29, "asymmetry": 0.57, "Vzz_axis": "at 42° to its shortest bond (to Tb)", "isotope": "79Br", "quadrupole_coupling_size_MHz": 24.5, "highest_NQR_line_MHz": 12.9}}}, "structure": {"cell": {"a": 21.132, "b": 3.791, "c": 11.585, "beta": 124.27}, "sites": [["Tb", "4i", 0.1788, 0, 0.858], ["Tb", "4i", 0.2711, 0, 0.3381], ["Tb", "4i", 0.3754, 0, 0.9425], ["Br", "2a", 0, 0, 0], ["Br", "4i", 0.1064, 0, 0.5548], ["Br", "4i", 0.3334, 0, 0.6537], ["Br", "4i", 0.4512, 0, 0.2345]], "relaxed_in": "r²SCAN+rVV10", "starting_structure": "a calculated one from the Materials Project"}, "ground_state": {"method": "r²SCAN+rVV10", "program": "our DFT code", "energy_above_hull_meV_per_atom": 58, "magnetic_order_without_4f_moments": "antiferromagnetic"}, "notes_on_the_results": {"notes": ["In 10²¹ V/m², Vzz comes out as −5.79 (asymmetry 0.21) at Tb1, +4.71 (asymmetry 0.47) at Tb2 and −6.71 (asymmetry 0.03) at Tb3. That isn't given as a value, since the 4f electrons are frozen as a round shell, which leaves out their own gradient.", "By Löwdin's projections, Br1's p orbital along the axis of Vzz holds 1.89 electrons, and the two across it 1.75 each on average; Br2's p orbital along the axis of Vzz holds 1.75 electrons, and the two across it 1.78 each on average; Br3's p orbital along the axis of Vzz holds 1.73 electrons, and the two across it 1.80 each on average. These counts move charge from anions to cations, so they compare only between sites with like neighbours, and to about 0.03 electron. In our tests an imbalance of under 0.2 electron followed the gradient poorly."]}, "run_times": {"this_property": ["Our DFT code, r²SCAN+rVV10 single point with electric field gradients, 2 runs (26 atoms, spin-polarised): 79 s (72 k-points) and 2.2 min (160 k-points) on 16 vCPUs (AMD EPYC).", "Our DFT code, r²SCAN+rVV10 single point (26 atoms, 192 k-points, spin-polarised): 4.1 min on 16 vCPUs (AMD EPYC).", "Together these used 2.0 vCPU-hours."]}}